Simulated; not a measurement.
{"formula": "EuYAgTe3", "space_group": "Cmcm", "property": "band gap", "method": {"name": "HSE06, without phonons or spin–orbit coupling", "program": "our DFT code", "known_error": "In our tests on three rock-salt chalcogenides of divalent europium, HSE06's gap was 1 to 1.5 eV narrower than the measured one, and we have no test on its other compounds."}, "notes": ["The least direct gap is taken within one spin.", "With divalent europium this gap depends on the code: VASP's is usually about 0.3 eV narrower than our DFT code's.", "Spin–orbit coupling, which is left out, may narrow this gap.", "In our tests on 257 tellurides, it took 0.2 eV off the gap in the median, and up to 0.6.", "HSE06 with spin–orbit coupling isn't set up here for magnets.", "Coordinates of k are in the reciprocal axes of the conventional cell.", "The remaining notes are on the crystal's structure and ground state.", "r²SCAN can make the volume of a compound of divalent Eu 5% too small.", "r²SCAN puts europium's filled 4f states too high, so the real gap may be much wider than r²SCAN's.", "The ground state's two gaps alone don't show whether spin–orbit coupling has inverted the bands.", "r²SCAN+rVV10 can choose the wrong magnetic order, or give one to a crystal that really has none."], "caution": "The crystal's structure or ground state is in some doubt; see the notes after the results.", "values": {"band_gap_eV": 1.19, "gap_type": "indirect", "valence_top_at": "Γ", "conduction_bottom_at": "zone-boundary point k = (0, 1, 0)", "least_direct_gap_eV": 1.39, "least_direct_gap_at": "zone-boundary point k = (0, 1, 0)", "band_gap_with_spin_orbit_eV": null}, "structure": {"cell": {"a": 4.372, "b": 14.506, "c": 11.293}, "sites": [["Ag", "4c", 0, 0.4728, 0.25], ["Eu", "4c", 0, 0.7616, 0.25], ["Y", "4a", 0, 0, 0], ["Te", "4c", 0, 0.0927, 0.25], ["Te", "8f", 0, 0.355, 0.057]], "relaxed_in": "r²SCAN+rVV10", "starting_structure": "a calculated one from the Alexandria database"}, "ground_state": {"method": "r²SCAN+rVV10", "program": "our DFT code", "energy_above_hull_meV_per_atom": 12, "band_gap_eV": 0.28, "band_gap_with_spin_orbit_eV": 0.1, "magnetic_order": "ferromagnetic", "kind_of_order_is_decided_in_this_method": false}, "notes_on_the_results": {"notes": ["Both edges belong to the majority spin.", "The remaining notes are on the crystal's structure and ground state.", "The crystal lies 12 meV per atom above another structure of this formula, one from OQMD in space group P2_1/m.", "The magnetic order is undecided, since the lowest states are too close to rank with confidence.", "The gap depends on the order: in r²SCAN+rVV10 and on the same k-points, another state, with opposed spins and no net moment, has a gap that is 0.06 eV wider."]}, "run_times": {"this_property": ["Our DFT code, HSE06 single point with band energies (12 atoms, 24 k-points, bands at 7 k-points, spin-polarised): 80 s on 16 vCPUs (Intel Xeon)."]}}